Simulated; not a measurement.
{"formula": "Y2Co2Ru", "space_group": "C2/c", "property": "magnetocrystalline anisotropy and orbital moments", "method": {"name": "r²SCAN with spin–orbit coupling, in the projected form, by second variation, summed by tetrahedra, without the spins' canting", "program": "dft", "known_error": "On 20 ferromagnetic metals in our tests, given their measured structures and orders, it had the measured easy direction for 16 and the anisotropy constant within a factor of two for 10, but another order can reverse its sign. r²SCAN has no unique form for spins that can tilt. On 60 random magnets with small cells, in the DFT code but with smearing, older PAW data and coarser k-meshes, the spin–orbit part in its multicollinear form, which we trust less, differed from the projected form's by a median of 21%, and had the other sign for 6."}, "notes": ["The anisotropy is for 0 K, and includes the dipolar energy. We haven't tested the orbital moments against measurements.", "The remaining notes are on the crystal's structure and ground state.", "r²SCAN puts the magnetic metals Cr, Fe and Co too low in energy beside many of their compounds, so one that has been made can seem unstable, most of all where that element is among its competing phases.", "r²SCAN can give a metal moments that are too large, or that the real one lacks, and can choose the wrong order."], "caution": "Some of these results are doubtful; see the notes after them.", "structure": {"cell": {"a": 8.904, "b": 5.547, "c": 7.654, "beta": 102.45}, "sites": [["Y", "8f", 0.152, 0.1227, 0.1528], ["Co", "8f", 0.1335, 0.3662, 0.5013], ["Ru", "4e", 0, 0.6198, 0.25]], "relaxed_in": "r²SCAN", "starting_structure": "a calculated one from the Alexandria database"}, "values": {"anisotropy_constant_MJ_per_m3": 0.026, "anisotropy_energy_meV_per_magnetic_atom": 0.0074, "easy_axis": "b", "hard_axis": "[−0.57 0 1]", "direction_is_clear_of_the_k_point_error": false, "spin_magnetisation_T": 0.35, "orbital_moments_μB": {"spins along b": {"Y": -0.004, "Co": 0.074, "Ru": 0.031}, "spins along [1 0 0.89]": {"Y": -0.007, "Co": 0.076, "Ru": 0.037}}}, "ground_state": {"method": "r²SCAN", "program": "dft", "energy_above_hull_meV_per_atom": 64, "magnetic_order": "ferromagnetic"}, "notes_on_the_results": {"notes": ["Spin–orbit coupling is added to the collinear state by second variation. In r²SCAN the spin moments within atomic spheres are Y −0.17, Co 1.56, Ru 0.76 μB. The magnetic atoms are taken to be those of Co.", "The easiest direction comes out as b. Spins along [1 0 0.89] cost 0.0074 meV per magnetic atom more, and along [−0.57 0 1], the hardest, 0.1744. The barrier between the first two is K = 0.026 MJ/m³, to within about 0.015 from the k-points and how they are summed. K is too near its error, so which direction is easier isn't settled.", "In meV per magnetic atom, the energy along [1 0 0.89] less that along b is made of +0.0040 from spin–orbit coupling in second variation with smearing, +0.0088 from removing the smearing and −0.0054 from the dipolar fields between the atoms (without a sample's shape). Half the change in each element's spin–orbit energy is Y +0.0260, Co +0.0148, Ru −0.0358. That splits what two elements cause together equally between them, and would add up to the first part if second order were exact. The shares leave out what removing the smearing adds, so they are at best a rough guide to which element causes the anisotropy.", "Orbital moments are means over a site's atoms, projected on orthogonalised (Löwdin) atomic orbitals, in second variation, and positive where parallel to the atom's spin.", "The anisotropy field 2|K|/M would be 0.184 T and the hardness 0.51, but no field, magnetic hardness or energy product is given as a value, since K's sign isn't settled.", "The elements' parts nearly cancel, so second variation may be far off a self-consistent result.", "The dipolar part is summed over the spin density of the run without spin–orbit coupling. It leaves out each atom's field on itself, taking an atom to be all the points that lie nearest to it. With touching spheres as the atoms, it would be −0.0062 meV per magnetic atom, in place of −0.0054.", "In its projected form, r²SCAN sees the spin density only along the direction that is being tested, so a tilt of the spins away from that direction has no exchange field. Symmetry lets the spins cant when they lie along some of these directions. The projected form leaves out the energy of that canting, which can exceed the whole anisotropy, and reverse its sign.", "The finest k-mesh has 1,568 points. The directions' energies are summed on it by tetrahedra, which have no smearing but converge more slowly with the k-mesh. The density, the spin and orbital moments and the elements' shares have a Gaussian smearing of 0.1 eV. The PAW data and the cutoff, of 561 eV, are the defaults of the DFT code.", "The remaining notes are on the crystal's structure and ground state.", "The ground state leaves out spin–orbit coupling, which is strong on Ru, and can change or remove the moments, and with them the order and any gap."]}, "run_times": {"this_property": ["r²SCAN single point (10 atoms, 196 k-points, spin-polarised): 84 s on 4 vCPUs (Intel Xeon).", "NumPy and SciPy, dipolar sum over the spin density: 14 s on 4 vCPUs (Intel Xeon).", "r²SCAN single point with force-theorem magnetic anisotropy, continued from the converged state (10 atoms, 196 k-points, 1,568-point k-mesh for the non-self-consistent bands, spin-polarised): 16 min on 4 vCPUs (Intel Xeon).", "Together these used 69 vCPU-minutes."]}}